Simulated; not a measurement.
{"formula": "Sr3PdAg3", "space_group": "C2/m", "property": "plasma frequency and Fermi velocity", "method": {"name": "r²SCAN", "program": "The DFT code and BoltzTraP2 26.3.1", "known_error": "In our tests on 28 metals, its plasma frequencies missed the measured ones by 13% in the median and were mostly too high, most of all in the magnets Fe and FeSn, at 1.7 and 2.6 times the measured."}, "notes": ["BoltzTraP2 interpolated the bands from 9182 irreducible k-points. The sums over the Fermi surface are at 300 K, without spin–orbit coupling. The plasma frequency is Drude's, unscreened. All electrons are taken to have one mean free path λ, which isn't calculated. Correlations that make electrons heavier are left out."], "structure": {"cell": {"a": 11.641, "b": 4.464, "c": 16.574, "beta": 110.67}, "sites": [["Sr", "4i", 0.0763, 0, 0.4039], ["Sr", "4i", 0.1013, 0, 0.9222], ["Sr", "4i", 0.2607, 0, 0.2366], ["Pd", "4i", 0.243, 0, 0.6285], ["Ag", "4i", 0.3822, 0, 0.4439], ["Ag", "4i", 0.3925, 0, 0.9225], ["Ag", "4i", 0.4538, 0, 0.769]], "relaxed_in": "r²SCAN", "starting_structure": "a calculated one from the Alexandria database"}, "values": {"plasma_frequency_eV": 3.48, "rms_fermi_velocity_1e5_m_per_s": 5.57, "resistivity_times_mean_free_path_1e-16_ohm_m2": 24.5, "lowest_plasma_frequency_eV": 3.02, "highest_plasma_frequency_eV": 4.12, "resistivity_times_mean_free_path_along_best_axis_1e-16_ohm_m2": 19.0, "resistivity_times_mean_free_path_along_worst_axis_1e-16_ohm_m2": 32.1}, "ground_state": {"method": "r²SCAN", "program": "dft", "energy_above_hull_meV_per_atom": 32, "magnetic_order": "none"}, "notes_on_the_results": {"notes": ["The plasma frequency is 4.12 eV at 11° from the normal to the ab plane, 3.20 along b and 3.02 at 11° from a, with a root mean square of 3.48. On their own k-mesh, these sums have 0.43 states per eV and atom at the Fermi level.", "The resistivity times λ is 19.0 × 10⁻¹⁶ Ω m² at 15° from the normal to the ab plane, 25.7 along b and 32.1 at 15° from a, with a harmonic mean of 24.5."]}, "run_times": {"this_property": ["r²SCAN single point with band energies, 26 runs (14 atoms, 120 k-points): from 18 s (bands at 64 k-points) to 90 s (bands at 758 k-points) on 16 vCPUs, summing to 22 min.", "BoltzTraP2, band interpolation and Boltzmann transport, 5 runs (14 atoms, 7 bands): from 5 s (64 irreducible k-points) to 59 s (3,032 irreducible k-points) on 4 vCPUs (AMD EPYC), summing to 87 s.", "BoltzTraP2, band interpolation and Boltzmann transport (14 atoms, 7 bands, 9,182 irreducible k-points): 4.2 min on 32 vCPUs (AMD EPYC).", "Together these used 8.1 vCPU-hours."]}}